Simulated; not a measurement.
{"formula": "Co3(BO3)(PO4)", "space_group": "Cm", "property": "relaxed structure and formation energy", "method": {"name": "r²SCAN+U (U = 2.3 eV on Co)", "program": "dft", "known_error": "On oxides and halides with a U in our tests, it missed measured formation enthalpies by 0.03 eV per atom and volumes by 1% on average. Its competing phases and elements may have used one too. Put on one zero, their energies agreed within 0.13 meV per atom in nine of ten, but about one magnetic run in fifty ended in another state."}, "notes": ["A learned potential took the relaxation's first steps, and DFT finished it. No distortion of lower symmetry was looked for, except any that an order of spins or orbitals brings, so the crystal may be unstable against one.", "The hull is built from a list of measured and predicted phases of these elements, in the same method. Most of those were relaxed by a learned potential and then loosely by DFT, which in a few left the potential's cell as it was.", "The energies of the metals with a U, and of O₂, F₂ and Cl₂, each have a shift that is fitted to measured formation enthalpies.", "A label such as Co1 counts that element's sites, in the structure's order.", "Our list of phases has no other structure of this formula, so none was compared.", "Its gap is called direct or indirect in the zone of the magnetic cell, which is twice as large as the crystal's primitive cell and folds its bands.", "In our tests on oxides, the gap in r²SCAN with a U missed measured ones by 0.5 eV on average, and was about as often too wide as too narrow.", "r²SCAN+U can choose the wrong magnetic order, or give one to a crystal that really has none."], "caution": "Some of these results are doubtful; see the notes after them.", "values": {"formation_energy_eV_per_atom": -1.987, "energy_above_hull_meV_per_atom": 5, "band_gap_eV": 3.44, "gap_is_direct": true, "least_direct_gap_eV": 3.44, "density_g_per_cm3": 4.14, "volume_Å3_per_atom": 11.05, "magnetic_order": "antiferromagnetic", "kind_of_order_is_decided_in_this_method": true, "net_moment_μB_per_formula_unit": 0.0, "dimensions_of_bonding": 3, "is_polar": true, "nearest_neighbours_Å": {"B–O": 1.37, "P–O": 1.54, "Co–O": 2.01}, "neighbours": {"Co1 and Co3": "5 O at 2.01 to 2.15 Å", "Co2": "6 O at 2.02 to 2.42 Å", "B": "3 O (1 at 1.37, 1 at 1.38 and 1 at 1.39 Å)", "P1 and P2": "4 O at 1.54 to 1.55 Å", "O1, O2, O3, O4, O5 and O7": "1 P at 1.54 to 1.55 Å and 2 Co at 2.03 to 2.15 Å", "O6": "1 B at 1.37 Å and 2 Co at 2.01 and 2.02 Å", "O8 and O9": "1 B at 1.38 to 1.39 Å and 3 Co (2 at 2.03 to 2.05 and 1 at 2.29 to 2.42 Å)"}, "shortest_distances_of_other_pairs_Å": {"Co–Co": 2.81}, "lowest_mixture_of_other_formulas": [{"formula": "Co3(PO4)2", "space_group": "P2_1/c", "share_of_atoms": 0.542, "formation_energy_eV_per_atom": -2.041, "structure_is_from": "the Materials Project"}, {"formula": "Co4B6O13", "space_group": "I-43m", "share_of_atoms": 0.319, "formation_energy_eV_per_atom": -2.239, "structure_is_from": "the Materials Project"}, {"formula": "CoO", "space_group": "P6_3mc", "share_of_atoms": 0.139, "formation_energy_eV_per_atom": -1.233, "structure_is_from": "the Materials Project"}], "energy_above_that_mixture_meV_per_atom": 5}, "measured": ["Measured at an unlisted temperature: a = 9.774 Å, b = 12.688 Å, c = 4.906 Å and β = 119.75° (Yilmaz et al., Journal of Solid State Chemistry, 2001; COD 1511069). The relaxed volume is 0.5% larger. In the measured cell, the relaxed fractional coordinates put every atom within 0.07 Å of its measured place.", "Measured: volume 11.00 Å³/atom (diffraction)."], "structure": {"cell": {"a": 9.823, "b": 12.694, "c": 4.899, "beta": 119.7}, "sites": [["Co", "4b", 0, 0.1106, 0], ["Co", "4b", 0.0176, 0.3578, 0.0544], ["Co", "4b", 0.1921, 0.2457, 0.693], ["B", "4b", 0.3593, 0.2829, 0.3561], ["P", "2a", 0.1898, 0, 0.693], ["P", "2a", 0.6527, 0, 0.7145], ["O", "2a", 0.044, 0, 0.7344], ["O", "2a", 0.1403, 0, 0.3417], ["O", "2a", 0.5669, 0, 0.9072], ["O", "2a", 0.8315, 0, 0.9358], ["O", "4b", 0.1061, 0.4002, 0.5111], ["O", "4b", 0.209, 0.2797, 0.1096], ["O", "4b", 0.2864, 0.0997, 0.8502], ["O", "4b", 0.3888, 0.2781, 0.6622], ["O", "4b", 0.4845, 0.2858, 0.3001]], "relaxed_in": "r²SCAN+U (U = 2.3 eV on Co)", "before_relaxation": {"source": "a measured one from the Crystallography Open Database", "space_group": "Cm", "cell": {"a": 9.774, "b": 12.688, "c": 4.906, "beta": 119.75}, "sites": [["Co", "4b", 0, 0.1124, 0], ["Co", "4b", 0.0099, 0.3616, 0.0477], ["Co", "4b", 0.1814, 0.25, 0.6846], ["B", "4b", 0.3512, 0.2808, 0.349], ["P", "2a", 0.1848, 0, 0.6902], ["P", "2a", 0.6467, 0, 0.7109], ["O", "2a", 0.0403, 0, 0.7351], ["O", "2a", 0.1375, 0, 0.3362], ["O", "2a", 0.563, 0, 0.9117], ["O", "2a", 0.8252, 0, 0.9192], ["O", "4b", 0.0966, 0.3996, 0.505], ["O", "4b", 0.1986, 0.2766, 0.1007], ["O", "4b", 0.279, 0.1013, 0.8426], ["O", "4b", 0.3803, 0.2771, 0.6549], ["O", "4b", 0.4755, 0.2864, 0.2941]]}}, "notes_on_the_results": {"notes": ["Through its 5 O, Co1 shares a face with 1 Co, an edge with 1 Co, and corners with 2 Co (Co–O–Co 103 to 114°), 2 B and 3 P. Through its 6 O, Co2 shares edges with 3 Co, and corners with 2 Co (Co–O–Co 111 to 120°), 3 B and 3 P. Through its 5 O, Co3 shares edges with 2 Co, and corners with 3 Co (Co–O–Co 103 to 114°), 3 B and 2 P. Through its 3 O, B shares corners with 8 Co. Through its 4 O, each P shares corners with 8 Co.", "The formation energy is relative to Co's fitted energy, α-rhombohedral B, black P (measured enthalpies usually start from red P or else from white P, which lies higher) and O₂'s fitted energy.", "The CoO in the mixture lies 4 meV per atom below its usual form, which is in space group Fm-3m (COD 1533087).", "Occupations of the d shells' natural orbitals, out of 1 for each spin, with U = 2.3 eV on Co: Co1, majority 1.00 × 3, 0.99 × 2 and minority 1.00, 0.99, 0.13, 0.08, 0.04; Co2, majority 1.00 × 4, 0.99 and minority 1.00, 0.99, 0.11, 0.08, 0.04; Co3, majority 1.00 × 3, 0.99 × 2 and minority 0.99 × 2, 0.12, 0.08, 0.07.", "The electrons with a U may settle in several states, and this is the lowest that a search found in this cell."]}, "run_times": {"relaxation_and_ground_state": ["The learned potential PET-OMat, first guess at the structure, which DFT may not use (24 atoms): 16 s on 4 vCPUs (AMD EPYC).", "r²SCAN+U single point, 53 runs (spin-polarised): from 11 s (24 atoms, 45 k-points, light settings) to 1.7 min (24 atoms, 168 k-points) on 16 vCPUs, summing to 23 min.", "r²SCAN+U single point, 2 runs (24 atoms, light settings): 17 s (45 k-points) and 32 s (40 k-points, spin-polarised) on 4 vCPUs (AMD EPYC).", "r²SCAN+U search for the lowest filling of the orbitals (24 atoms, 12 k-points, spin-polarised, light settings): 7.8 min on 4 vCPUs (AMD EPYC).", "r²SCAN+U search for the lowest filling of the orbitals (48 atoms, 9 k-points, spin-polarised, light settings): 37 s on 16 vCPUs (AMD EPYC).", "r²SCAN+U relaxation (24 atoms, 45 k-points, spin-polarised, 6 steps): 42 s on 16 vCPUs (AMD EPYC).", "r²SCAN+U single point with band energies, 2 runs (48 atoms, 84 k-points, spin-polarised): 1.7 min (bands at 41 k-points) and 2.5 min (bands at 77 k-points) on 16 vCPUs (AMD EPYC).", "Together these used 8.1 vCPU-hours."]}}